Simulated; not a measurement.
{"formula": "Mg4RhCu3", "space_group": "P4/mmm", "property": "plasma frequency and Fermi velocity", "method": {"name": "r²SCAN", "program": "The DFT code and BoltzTraP2 26.3.1", "known_error": "In our tests on 28 metals, its plasma frequencies missed the measured ones by 13% in the median and were mostly too high, most of all in the magnets Fe and FeSn, at 1.7 and 2.6 times the measured."}, "notes": ["BoltzTraP2 interpolated the bands from 396 irreducible k-points. The sums over the Fermi surface are at 300 K, without spin–orbit coupling. The plasma frequency is Drude's, unscreened. All electrons are taken to have one mean free path λ, which isn't calculated. Correlations that make electrons heavier are left out."], "structure": {"cell": {"a": 4.4, "c": 6.21}, "sites": [["Mg", "4i", 0, 0.5, 0.2473], ["Rh", "1a", 0, 0, 0], ["Cu", "1b", 0, 0, 0.5], ["Cu", "1c", 0.5, 0.5, 0], ["Cu", "1d", 0.5, 0.5, 0.5]], "relaxed_in": "r²SCAN", "starting_structure": "a calculated one from the Alexandria database"}, "values": {"plasma_frequency_eV": 6.33, "rms_fermi_velocity_1e5_m_per_s": 7.79, "resistivity_times_mean_free_path_1e-16_ohm_m2": 10.0, "lowest_plasma_frequency_eV": 5.88, "highest_plasma_frequency_eV": 6.55, "resistivity_times_mean_free_path_along_best_axis_1e-16_ohm_m2": 9.55, "resistivity_times_mean_free_path_along_worst_axis_1e-16_ohm_m2": 11.0}, "ground_state": {"method": "r²SCAN", "program": "dft", "energy_above_hull_meV_per_atom": 59, "magnetic_order": "none"}, "notes_on_the_results": {"notes": ["The plasma frequency is 6.55 eV in the ab plane and 5.88 along c, with a root mean square of 6.33. On their own k-mesh, these sums have 0.38 states per eV and atom at the Fermi level.", "The resistivity times λ is 9.55 × 10⁻¹⁶ Ω m² in the ab plane and 11.0 along c, with a harmonic mean of 10.0."]}, "run_times": {"this_property": ["r²SCAN single point with band energies, 2 runs (8 atoms, 392 k-points): 14 s (bands at 168 k-points) and 15 s (bands at 75 k-points) on 4 vCPUs (AMD EPYC).", "r²SCAN single point with band energies, 3 runs (8 atoms, 392 k-points): from 8 s to 10 s (both of those: bands at 320 k-points) on 16 vCPUs (AMD EPYC), summing to 27 s.", "BoltzTraP2, band interpolation and Boltzmann transport, 3 runs (8 atoms, 6 bands): from 11 s (75 irreducible k-points) to 13 s (168 irreducible k-points) on 4 vCPUs (AMD EPYC), summing to 35 s.", "Together these used 11 vCPU-minutes."]}}